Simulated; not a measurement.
{"formula": "CaBiO3", "space_group": "R3", "property": "refractive index and optical absorption", "method": {"name": "r²SCAN by independent particles, moved to HSE06's gap, without excitons, local fields, phonons or spin–orbit coupling", "program": "dft", "known_error": "In our tests on 54 crystals with direct gaps over 1.2 eV, it missed the refractive index measured below the gap by 3% on average, while Abbe numbers were about a quarter too high, and absorption near the edge was often only half the measured."}, "notes": ["If p, d or f levels of Bi form a band edge, spin–orbit coupling mixes them, which can brighten a weak or forbidden transition, though not one that parity forbids.", "The onsets share the error of HSE06's gap. In our tests on 150 semiconductors to which it gave 1 to 4 eV, HSE06 missed the measured gap by 0.3 eV on average, and was up to about 1 eV too narrow in ionic ones.", "Coordinates of k are in the reciprocal axes of the conventional cell.", "The remaining notes are on the crystal's structure and ground state.", "The gap in r²SCAN is typically 20 to 30% too narrow, by our tests."], "values": {"refractive_index_at_long_wavelengths": 2.14, "electronic_permittivity": 4.56, "refractive_index_at_589_nm": 2.24, "refractive_index_at_589_nm_by_polarisation": {"across c": 2.26, "along c": 2.2}, "birefringence_at_long_wavelengths": 0.036, "birefringence_at_589_nm": 0.057, "abbe_number": 12, "onset_of_direct_absorption_at_1_per_μm_eV": 3.26, "onset_above_band_gap_eV": 0.18, "onset_of_direct_absorption_at_10_per_μm_eV": 3.26, "direct_absorption_at_589_nm_per_μm": 0, "efficiency_of_an_ideal_solar_cell_0.5_μm_thick_by_direct_absorption_percent": 2.0}, "structure": {"cell": {"a": 5.881, "c": 14.836}, "sites": [["Ca", "3a", 0, 0, 0], ["Ca", "3a", 0, 0, 0.2218], ["Bi", "3a", 0, 0, 0.5028], ["Bi", "3a", 0, 0, 0.7159], ["O", "9b", 0.0677, 0.3403, 0.7813], ["O", "9b", 0.0711, 0.6801, 0.2821]], "relaxed_in": "r²SCAN", "starting_structure": "a calculated one from the Open Quantum Materials Database"}, "ground_state": {"method": "r²SCAN", "program": "dft", "energy_above_hull_meV_per_atom": 0, "magnetic_order": "none"}, "notes_on_the_results": {"notes": ["Every transition is moved up by 0.84 eV, which makes the least direct gap 3.26 eV, as in HSE06. The band gap in HSE06 is 3.08 eV, and without phonons nothing is absorbed between the two.", "The transition across r²SCAN's least direct gap, at a point near k = (0.11, 0.22, 1.33), is weak: its Kane energy 2|p|²/m is 0.41 eV, as a mean over polarisations (0.49 across c and 0.26 along c). The first transition at that point whose mean Kane energy is 1 eV or more lies 2.09 eV higher. But absorption is strong just above that gap, so the transition across the least direct gap doesn't describe the edge.", "Up to 10 eV, the mean ε₂, smoothed, has peaks of 4.7 at 3.4 eV, 3.0 at 4.5 eV, 3.1 at 5.7 eV and 7.7 at 7.6 eV.", "Sunlight (AM1.5G) offers 1.5 mA/cm² above the band gap of 3.08 eV, of which a film 500 nm thick on a mirror, with no reflection at its front, absorbs 0.8 by direct transitions. With only the radiative loss of a perfect absorber with that gap, a film's efficiency would be 2.0%.", "Spin–orbit coupling, which is left out, narrows the band gap by 0.06 eV, but hardly changes the least direct one."]}, "run_times": {"this_property": ["HSE06 single point with band energies (10 atoms, 4×4×4 k-mesh, bands at 3 k-points): 22 s on 16 vCPUs (AMD EPYC).", "r²SCAN single point with independent-particle optics, 2 runs (10 atoms, 5×5×5 k-mesh): 13 s (1 k-point for the optics, 26 empty bands) and 4.2 min (42 empty bands) on 4 vCPUs (AMD EPYC).", "Together these used 23 vCPU-minutes."]}}